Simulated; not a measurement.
{"property": "capture of carriers at a defect's level", "host": "β-Ga₂O₃", "formula": "Ga2O3", "space_group": "C2/m", "defect": "Ge on a site of Ga next to an interstitial O", "symbol": "Ge_Ga–O_i", "level": "(0/-1)", "lies_on": "site 1 of Ga's 2 kinds (4 O at a mean 1.84 Å in the crystal)", "series": ["Capture at the levels of Ge_Ga–O_i in β-Ga₂O₃", "Capture at the (0/-1) level of Ge_Ga in β-Ga₂O₃, alone and with a neighbouring defect", "Capture at the (0/-1) level of O_i in β-Ga₂O₃, alone and with a neighbouring defect"], "method": "Every value is calculated by DFT, and not measured, in our plane-wave PAW DFT code. Each is under its method's name: the screened hybrid HSE06; DD-r²SCAN, which is r²SCAN with a share of 1/ε∞ = 0.265 of unscreened exact exchange; the middle-range hybrid HISS; or plain r²SCAN, whose gap is too narrow. The cell has 170 sites, on r²SCAN's lattice, with one mean-value k-point and smooth cutoffs centred on 510 eV (HSE06 and HISS) and 540 eV (DD-r²SCAN and r²SCAN). Each charge's start came from a search of many sites, shapes and spins in r²SCAN and HSE06, on an earlier build. HSE06 relaxed those starts. To find two states that a downhill path joins, one charge's structure is then given the other charge and relaxed. Each method relaxed both states at those spins, and followed each along the line through the minima, with closed shells kept unpolarised. Lower electronic states were searched for at both minima's structures, and not at the other points. The points take a looser SCF tolerance than the default, which moved a test's energy by under 0.2 meV. Where the carrier leaves its orbital on the defect, the difference of the two curves is extended as a straight line. Levels have Kumagai and Oba's correction (Phys. Rev. B 89, 195205), and count from that method's own band edges. The ions beyond the cell are added, as a second vibration that a point charge displaces, to the relaxation energies, Huang–Rhys factors, light, barriers and cross-sections. Cross-sections follow Alkauskas, Yan and Van de Walle (Phys. Rev. B 90, 075202), on each method's anharmonic curves. All take HSE06's electron–phonon coupling with the bands within 26 meV of the edge, uncorrected for the cell's charge, and a point charge's Sommerfeld factor at HSE06's harmonic mean mass. That analysis is by our own code. There is no spin–orbit coupling, dispersion term, vibrational entropy or narrowing of the gap by vibrations.", "lab_check": {"result": "This kind missed most of the marks that were set before it was compared with measurements. Only its levels passed. The figures are HSE06's, mostly for Si, Ge and GaN, and no gate oxide or silicon nitride was checked.", "levels": "Passed in HSE06 and DD-r²SCAN, and missed in the other two. 55 of 57 were found, and missed by 0.13 eV on average (10% of the gap), and by up to 0.67. DD-r²SCAN's missed by 0.13, HISS's by 0.18 and r²SCAN's by 0.28. Differences within a host missed by 0.14 eV, which is 90% of their mean size, though those over 0.2 eV had the right sign in 93% of pairs. The only three in oxides (Ga₂O₃ and ZnO) were all about 0.4 eV too shallow (34 to 71% of their depth). HSE06's gaps of GaN and AlN are 8% too narrow, and the other hybrids' 5 to 16% too wide. Oxides' gaps may be further off.", "relaxation_energies": "Missed. 20 were too large by 0.17 eV on average (53% of the measured mean), as an offset and not a factor, and the other hybrids' were larger still. In GaN about 0.07 eV of that comes from how the measured ones are defined. Changes within a host were good to 28%, and those over 0.1 eV had the right sign in 96% of pairs. Ten phonon energies were 37% too low, largely as they leave out the ions beyond the cell.", "light": "Missed. All 16 energies were too low, by 0.45 eV on average (17%; DD-r²SCAN's missed by 12% and HISS's by 11%) and by up to 1.3 in ZnO, though changes over 0.2 eV within a host all had the right sign. Ten widths in GaN were within 11% on average, but their order was unreliable.", "cross_sections": "Missed badly. 30 of 44 got a value. The 16 that release under three times their relaxation energy were off by a median factor of 10, and by up to 10⁵. The other 14 were off by a median factor of about 6,000, and by up to 10¹⁰ or more, nearly all too low, as were all 7 at attractive centres.", "barriers": "Missed. The cross-sections' own had a value for only 11, which missed by 0.02 eV on average, or as much as their size. Of the 16 classical barriers on the curves, 8 were under 0.1 eV, and the rest were 0.12 to 2.3 eV. So a high barrier or a small cross-section here doesn't show that the real capture is slow."}, "known_error": "A random sample, of 69 levels of 25 defects, was repeated in HSE06 in a cell about twice as large, at one k-point. In gaps over 2 eV the levels moved by 0.3% of the gap on average, the relaxation energies by 1.5% of their mean and the barriers by 5% of theirs. In narrower gaps those were 1.3%, 7% and 27%, the last mostly in a few cases. Cross-sections typically moved under twofold, but at worst by over 10⁵ (in Ge). By the later, fuller set of those repeats, about one in nine distances between the minima, and one in seven Huang–Rhys factors, moved by 10% or more. Searching 26 crossings in all coordinates changed their barriers by about 20% of their mean, and lowered 5 by over 0.1 eV. In a small cell, VASP's HSE06 repeated 172 sums of the two relaxation energies to 0.3% of their mean in the wider gaps, and to 0.5% in the narrower. In one more it ended in another electronic state, and was 55% higher. A barrier that rests on an extended curve is rough. Searching 61 defects again, with three times the random moves, found a lower state at 7 of their 183 stable charges (4%).", "definitions": "Q is the mass-weighted distance along the straight line from the higher charge's minimum (x = 0) to the lower's (x = 1). A charge's relaxation energy is its energy at the other's structure above its own minimum. Its phonon energy is from the cell's curvature along Q about that minimum, and its Huang–Rhys factor counts the phonons in its relaxation. A barrier on the curves is the least classical energy at which the two states meet, with the carrier at its band's edge. Tunnelling or a crossing off the line can make a real activation energy far lower, and a repulsive centre's field adds to it. Marcus's is (released − λ)²/4λ, for the mean relaxation energy λ, where the two are within twofold. A capture is inverted if it releases more than the final charge's relaxation energy. Light's energies are vertical ones, between the level and that band's edge. They're given where they lie in the gap and both charges keep the carrier on the defect, and don't show that it glows. A width is at half height, for a Gaussian. It takes one vibration along the line for all those in the cell, and so is narrower than they would give wherever soft and stiff ones both take part. A cross-section is for direct capture by many phonons alone, into one final structure, and is the coefficient over √(3kT/m), with the density-of-states mass. It leaves out capture through excited or hydrogen-like states, other vibrations, Auger capture and light, so a real one can be far larger. The carrier is taken to be in its band, though many oxides trap holes by themselves. A host's atom between the sites, with an empty site beside it, has sometimes just swung aside by about 1 Å, with its bonds whole. A small v is a vacancy.", "notes_with_values_in_HSE06_unless_they_name_another_method": ["In this host HSE06 traps a hole with no defect, about 0.24 eV from its band's edge. So a defect binds one only by as much as its level is deeper than that.", "Some of these results are doubtful; see the notes after them."], "band_gap_eV": {"HSE06": 4.21, "DD-r²SCAN": 5.54, "HISS": 5.39, "r²SCAN": 3.02}, "level_above_valence_band_eV": {"HSE06": 2.4, "DD-r²SCAN": 3.1, "HISS": 2.91, "r²SCAN": 1.66}, "distance_between_the_minima_u½Å": {"HSE06": 4.63, "DD-r²SCAN": 4.94, "HISS": 4.99, "r²SCAN": 4.46}, "longest_move_of_an_atom_Å": {"HSE06": 0.44, "DD-r²SCAN": 0.48, "HISS": 0.49, "r²SCAN": 0.42}, "part_of_each_relaxation_energy_from_ions_beyond_the_cell_eV": 0.3, "states": [{"charge": 0, "net_spin_μB": 1, "structure_in_HSE06": "One Ge lies on a 4-fold site of Ga, with 5 O at 1.79 to 1.88 Å. One O lies between the sites, with 1 Ge at 1.88 Å, 2 Ga at 1.99 to 2.58 Å and 5 O at 2.00 to 2.53 Å. Those two atoms are 1.88 Å apart.", "relaxation_energy_eV": {"HSE06": 1.72, "DD-r²SCAN": 1.86, "HISS": 1.92, "r²SCAN": 1.44}, "phonon_energy_meV": {"HSE06": 27, "DD-r²SCAN": 27, "HISS": 27, "r²SCAN": 27}, "Huang_Rhys_factor": {"HSE06": 56.0, "DD-r²SCAN": 62.0, "HISS": 64.0, "r²SCAN": 47.0}}, {"charge": -1, "net_spin_μB": 0, "structure_in_HSE06": "One Ge lies on a 4-fold site of Ga, with 5 O at 1.79 to 1.86 Å. One O lies between the sites, with 1 Ge at 1.79 Å, 2 Ga at 1.91 to 2.01 Å and 4 O at 2.29 to 2.42 Å. Those two atoms are 1.79 Å apart.", "relaxation_energy_eV": {"HSE06": 1.92, "DD-r²SCAN": 2.01, "HISS": 2.09, "r²SCAN": 1.67}, "phonon_energy_meV": {"HSE06": 29, "DD-r²SCAN": 30, "HISS": 31, "r²SCAN": 28}, "Huang_Rhys_factor": {"HSE06": 60.0, "DD-r²SCAN": 61.0, "HISS": 62.0, "r²SCAN": 53.0}}], "electron_capture": {"reaction": "Ge_Ga–O_i(0) + e⁻ → Ge_Ga–O_i(-1)", "centre": "neutral", "energy_released_eV": {"HSE06": 1.8, "DD-r²SCAN": 2.44, "HISS": 2.48, "r²SCAN": 1.36}, "barrier_on_the_curves_eV": {"HSE06": 0.0, "DD-r²SCAN": 0.03, "HISS": 0.02, "r²SCAN": 0.02}, "Marcus's_barrier_eV": {"HSE06": 0.0, "DD-r²SCAN": 0.03, "HISS": 0.03, "r²SCAN": 0.01}, "emitted_light_eV": {"DD-r²SCAN": 0.43, "HISS": 0.39}, "absorbed_light_that_frees_the_carrier_eV": {"HSE06": 3.53, "DD-r²SCAN": 4.3, "HISS": 4.4, "r²SCAN": 2.8}, "direct_multiphonon_cross_section_at_300_K_cm²": {"HSE06": 4.9e-16, "DD-r²SCAN": 2.7e-16, "HISS": 3.3e-16, "r²SCAN": 2.7e-16}, "its_range_among_the_hybrids_in_decades": 0.3, "in_HSE06": {"coupling_eV_per_u½Å": 0.0051, "coupling_taken_at": "Ge_Ga–O_i(-1)", "Sommerfeld_factor_at_300_K": 1.0, "coefficient_at_300_K_cm³_per_s": 1.1e-08, "cross_section_cm²": {"150 K": 8.2e-16, "450 K": 3.4e-16}, "its_activation_energy_near_300_K_eV": -0.02}}, "hole_capture": {"reaction": "Ge_Ga–O_i(-1) + h⁺ → Ge_Ga–O_i(0)", "centre": "attractive", "energy_released_eV": {"HSE06": 2.4, "DD-r²SCAN": 3.1, "HISS": 2.91, "r²SCAN": 1.66}, "barrier_rests_on_an_extended_curve_in": "HSE06, DD-r²SCAN and r²SCAN", "barrier_on_the_curves_eV": {"r²SCAN": 0.02}, "Marcus's_barrier_eV": {"HSE06": 0.05, "DD-r²SCAN": 0.18, "HISS": 0.1, "r²SCAN": 0.0}, "emitted_light_eV": {"HSE06": 0.68, "DD-r²SCAN": 1.24, "HISS": 0.99, "r²SCAN": 0.22}, "its_width_at_0_K_eV": {"HSE06": 0.51, "DD-r²SCAN": 0.52, "HISS": 0.53}, "absorbed_light_that_frees_the_carrier_eV": {"DD-r²SCAN": 5.11, "HISS": 5.0}, "doubts_on_the_cross_section": "An attractive centre often captures much faster through its hydrogen-like states. A value over 1.1e-14 cm² passes what s-wave scattering allows at 300 K, so it only shows that the capture is very fast.", "direct_multiphonon_cross_section_at_300_K_cm²": {"HSE06": 5.4e-15, "DD-r²SCAN": 7.3e-18, "HISS": 2.6e-16, "r²SCAN": 7.3e-14}, "its_range_among_the_hybrids_in_decades": 2.9, "in_HSE06": {"coupling_eV_per_u½Å": 0.0065, "coupling_taken_at": "Ge_Ga–O_i(0)", "Sommerfeld_factor_at_300_K": 28.0, "coefficient_at_300_K_cm³_per_s": 3.2e-08, "cross_section_cm²": {"150 K": 5.3e-15, "450 K": 6.3e-15}, "its_activation_energy_near_300_K_eV": 0.01}}, "agreement_between_methods": {"the_level_lies": {"in the gap's upper half": "HSE06, DD-r²SCAN, HISS and r²SCAN"}, "the_lower_barrier_on_the_curves_is": {"the electron's": "HSE06, DD-r²SCAN and HISS", "neither, within 0.05 eV or both too high": "r²SCAN"}, "the_electron's_capture_is": {"not inverted": "HSE06 and r²SCAN", "inverted": "DD-r²SCAN and HISS"}, "the_hole's_capture_is": {"inverted": "HSE06, DD-r²SCAN, HISS and r²SCAN"}, "range_of_λ_among_the_hybrids_as_percent_of_its_mean": 10}, "atoms_in_HSE06": {"orbital_that_takes_the_carrier": "By Löwdin's projections at x = 0.5 and one k-point, which can make like atoms differ, it has 55% on O1 (mostly p) and 26% on O6 (mostly p), and 1% on the half of the atoms that is furthest from the defect.", "bonds_and_near_distances_that_change_most_Å_from_0_to_-1": ["Ga2–O1 2.578 → 2.014", "Ga2–O8 2.121 → 2.520", "Ga2–O9 2.105 → 2.496", "O1–O6 2.01 → 2.39", "Ga3–O9 2.128 → 2.040", "Ge1–O1 1.876 → 1.794", "Ga1–O1 1.987 → 1.908"], "columns": "atom | place at x = 0, in Å from the defect's middle | move to x = 1, in Å | moments at x = 0 and 1, in μB | Bader charges likewise", "nearest_atoms": ["Ge1 | 0.57 0.69 0.29 | 0.05 -0.01 0.01 | 0.01 0.00 | 2.55 2.55", "O1 | -0.57 -0.69 -0.29 | 0.20 0.01 -0.04 | 0.57 0.00 | -0.95 -1.34", "O2 | 0.56 0.94 -1.48 | 0.00 0.16 0.03 | 0.02 0.00 | -1.32 -1.34", "O3 | 1.70 -0.66 0.68 | 0.08 0.01 0.09 | 0.03 0.00 | -1.33 -1.34", "O4 | -0.62 0.89 1.68 | 0.01 -0.01 0.00 | 0.00 0.00 | -1.34 -1.34", "O5 | 1.58 2.19 0.65 | 0.03 0.01 0.04 | 0.00 0.00 | -1.33 -1.33", "Ga1 | 0.59 -2.18 0.32 | 0.03 0.02 0.02 | 0.01 0.00 | 2.02 2.01", "O6 | -2.56 -0.70 -0.08 | -0.19 -0.01 -0.01 | 0.31 0.00 | -1.14 -1.32", "O7 | 0.52 -2.35 -1.53 | -0.05 -0.16 0.04 | 0.02 0.00 | -1.33 -1.34", "Ga2 | 0.64 -0.74 -2.58 | -0.18 0.00 0.40 | 0.00 0.00 | 2.06 2.04", "Ga3 | 0.67 -3.83 -2.63 | 0.01 -0.04 -0.05 | 0.00 0.00 | 2.05 2.06", "O8 | 0.78 0.82 -4.01 | -0.01 0.12 -0.03 | 0.00 0.00 | -1.34 -1.34", "O9 | 0.77 -2.24 -4.05 | -0.02 -0.12 -0.01 | 0.00 0.00 | -1.35 -1.34"]}, "curves_in_HSE06": {"columns": "x | Q in u½Å | the cell's energy in eV above its own minimum, of Ge_Ga–O_i(0) | of Ge_Ga–O_i(-1). Brackets mark a point that the curve leaves out, as one charge's electrons are changing their state there or before it, and a dash one that wasn't obtained.", "points": ["-0.95 | -4.42 | 2.638 | –", "-0.74 | -3.43 | 1.439 | (4.617)", "-0.52 | -2.40 | 0.636 | (3.650)", "-0.29 | -1.34 | 0.180 | 2.689", "0.00 | 0.00 | 0.000 | 1.620", "0.25 | 1.16 | 0.109 | 0.926", "0.50 | 2.32 | 0.402 | 0.432", "0.75 | 3.47 | 0.846 | 0.117", "1.00 | 4.63 | 1.424 | 0.000", "1.28 | 5.93 | (2.212) | 0.197", "1.48 | 6.83 | – | 0.651", "1.66 | 7.69 | – | 1.461", "1.83 | 8.46 | – | 2.672"]}, "host_crystal": {"primitive_cell_Å": ["0.0000 3.0398 0.0000", "-1.3888 0.0000 5.6410", "6.1283 -1.5199 0.0022"], "supercell_matrix": [[-2, -2, -1], [-4, 1, 0], [1, -1, -2]], "nearest_image_Å": 12.6, "means_over_directions_in_r²SCAN": {"optical_permittivity": 3.78, "static_permittivity": 11.0, "mean_longitudinal_optical_phonon_meV": 80}, "masses_of_one_band_and_valley_in_HSE06": {"electron": {"density_of_states": 0.27, "harmonic_mean": 0.27}, "hole": {"density_of_states": 3.7, "harmonic_mean": 3.6}}}, "notes_on_the_results": {"notes_with_values_in_HSE06_unless_they_name_another_method": ["Ge_Ga–O_i(0) is never the lowest charge (a negative U), by at least 0.28 eV: +1 and -1 are equal at 2.69 eV from the valence band's edge, though their lowest states and its own aren't all on one kind of site."]}, "run_times": ["HSE06 relaxation and search for lower electronic states in our DFT code, 3 runs (171 atoms): 23 to 33 s each on one H100.", "HSE06 in our DFT code: both charges' relaxations, the points of both curves, and the searches for lower electronic states (171 atoms): 191 s on one H100.", "HSE06 relaxation of the perfect supercell, and band edges in the primitive cell, in our DFT code (170 atoms): 19 s on one H200.", "HSE06 electron–phonon couplings with the band edges in our DFT code (171 atoms): 172 s on one H100.", "DD-r²SCAN in our DFT code: both charges' relaxations, the points of both curves, and the searches for lower electronic states (171 atoms): 315 s on one H100.", "DD-r²SCAN relaxation of the perfect supercell, and band edges in the primitive cell, in our DFT code (170 atoms): 17 s on one H200.", "HISS in our DFT code: both charges' relaxations, the points of both curves, and the searches for lower electronic states (171 atoms): 308 s on one H100.", "HISS relaxation of the perfect supercell, and band edges in the primitive cell, in our DFT code (170 atoms): 51 s on one H200.", "r²SCAN in our DFT code: both charges' relaxations, the points of both curves, and the searches for lower electronic states (171 atoms): 848 s on 32 vCPUs (Intel Xeon 6975P-C).", "r²SCAN relaxation of the perfect supercell, and band edges in the primitive cell, in our DFT code (170 atoms): 20 s on 32 vCPUs (AMD EPYC)."]}